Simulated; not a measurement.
{"formula": "La2ScTiS6", "space_group": "P2_1/c", "property": "orbital make-up of the electronic states", "method": {"name": "r²SCAN, with Löwdin's projections of the states", "program": "our DFT code", "known_error": "In our tests on 61 crystals, our DFT code and VASP agreed within 0.05 eV on a centre and 1 point on a share nine times in ten, but another choice of orbitals often changes a share by 10 to 60% of itself, and typically moves a centre by 0.1 eV, or by 0.3 for an early metal's d and 0.7 for a metal's p."}, "notes": ["Our DFT code projects the states on free atoms' orbitals, made orthogonal by Löwdin's method, and our own script averages over energy, so counts and shares are approximate.", "A shell's centre is the mean energy of the middle 80% of its filled states, over all its element's atoms, and its marks are the means around their 10% and 90% points. Its count includes its share of the bonds, so a formally empty shell has one too.", "The shares of the highest filled and the lowest empty state are means over any states that are degenerate with them. Those within 0.3 eV can differ, since a flatter band nearby can outweigh that state.", "The rest of the states lies in shells that aren't named, such as most elements' outer s, or in no orbital, as between the atoms. Most metals' empty p shells aren't projected on, so their neighbours' counts and shares take in part of that weight.", "The d shells of La and Sc are wide enough to take in part of the neighbours' states, so their weight in the filled states can be too high.", "The f shell of La is empty in the free atom, so its count is mixed in from other states, and its weight in the filled states depends much on the projection.", "r²SCAN puts the empty f levels of La too low, so their share of the lowest empty states can be too high.", "The remaining notes are on the crystal's structure and ground state.", "r²SCAN can choose the wrong magnetic order, or give one to a crystal that really has none."], "caution": "The crystal's structure or ground state is in some doubt; see the notes after the results.", "structure": {"cell": {"a": 6.5, "b": 7.187, "c": 11.424, "beta": 123.85}, "sites": [["La", "4e", 0.2871, 0.0949, 0.7505], ["Sc", "2a", 0, 0, 0], ["Ti", "2d", 0.5, 0, 0.5], ["S", "4e", 0.1439, 0.0267, 0.2559], ["S", "4e", 0.2388, 0.6881, 0.0541], ["S", "4e", 0.3749, 0.1925, 0.0544]], "relaxed_in": "r²SCAN", "starting_structure": "a calculated one from the Alexandria database"}, "values": {"filled_shells": {"La 5d": {"electrons_per_atom": 1.7, "centre_eV": null, "lower_mark_eV": null, "upper_mark_eV": -2.2}, "La 4f": {"electrons_per_atom": 0.2, "centre_eV": -2.57, "lower_mark_eV": -4.1, "upper_mark_eV": -1.3}, "Sc 3d": {"electrons_per_atom": 1.6, "centre_eV": null, "lower_mark_eV": null, "upper_mark_eV": -2.1}, "Ti 3d": {"electrons_per_atom": 2.6, "centre_eV": -2.73, "lower_mark_eV": null, "upper_mark_eV": 0.0}, "S 3p": {"electrons_per_atom": 4.7, "centre_eV": -3.29, "lower_mark_eV": -4.8, "upper_mark_eV": -1.9}}, "shares_within_0.3_eV_of_the_valence_band_top_percent": {"Ti 3d": 72, "S 3p": 15, "Sc 3d": 4, "La 5d": 4, "La 4f": 2, "the rest": 3}, "shares_within_0.3_eV_of_the_conduction_band_bottom_percent": {"Ti 3d": 70, "Sc 3d": 10, "S 3p": 8, "La 5d": 5, "La 4f": 3, "the rest": 4}, "shares_of_the_highest_filled_state_percent": {"Ti 3d": 72, "S 3p": 17, "La 5d": 3, "Sc 3d": 3, "La 4f": 3, "the rest": 3}, "shares_of_the_lowest_empty_state_percent": {"Ti 3d": 68, "Sc 3d": 14, "S 3p": 6, "La 5d": 5, "La 4f": 3, "the rest": 3}}, "ground_state": {"method": "r²SCAN", "program": "our DFT code", "energy_above_hull_meV_per_atom": 12, "magnetic_order": "antiferromagnetic", "kind_of_order_is_decided_in_this_method": false}, "notes_on_the_results": {"notes": ["Part of La 5d lies far down, among the s bands, which pull its lower mark down to −12.9 eV, and can pull its centre too, which comes out at −4.63 eV, so neither is given as a value.", "Part of Sc 3d lies far down, among the s bands, which pull its lower mark down to −9.9 eV, and can pull its centre too, which comes out at −3.85 eV, so neither is given as a value.", "Part of Ti 3d lies far down, among the s bands, which pull its lower mark down to −6.8 eV, so that isn't given as a value.", "Energies are from the valence-band top, and states are counted down to −12 eV, or −17 for La 5d, Sc 3d, Ti 3d and S 3p. A shell may have gaps between its marks, so its centre is a mean and needn't be a level. Weight in a distant band can pull a mark far out, and the centre too.", "The remaining notes are on the crystal's structure and ground state.", "The magnetic order is undecided, since the lowest states are too close to rank with confidence.", "The gap depends on the order: in r²SCAN and on the same k-points, another state, with a net moment of 1.0 μB per formula unit, has a gap that is 0.23 eV narrower.", "Without a U, the gap in r²SCAN of a compound with moments on an open d shell can be several times too narrow."]}, "run_times": {"this_property": ["Our DFT code, r²SCAN single point with density of states (40 atoms, 45 k-points, 225-point k-mesh for the density of states, spin-polarised): 6.3 min on 16 vCPUs (AMD EPYC)."]}}